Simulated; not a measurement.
{"formula": "K2Pb3Br8", "space_group": "C2/m", "property": "refractive index and optical absorption", "method": {"name": "r²SCAN+rVV10 by independent particles, moved to HSE06's gap, without excitons, local fields, phonons or spin–orbit coupling", "program": "dft", "known_error": "In our tests on 54 crystals with direct gaps over 1.2 eV, it missed the refractive index measured below the gap by 3% on average, while Abbe numbers were about a quarter too high, and absorption near the edge was often only half the measured."}, "notes": ["If p, d or f levels of Pb form a band edge, spin–orbit coupling mixes them, which can brighten a weak or forbidden transition, though not one that parity forbids, and can shrink the spread between polarisations.", "The onsets share the error of HSE06's gap. In our tests on ten halides of Tl or Pb, HSE06 without spin–orbit coupling missed the measured gap by 0.3 eV on average, either way.", "In our tests on five halides of Tl or Pb, HSE06's gap with the coupling was 0.4 to 1.0 eV narrower than the measured one.", "Coordinates of k are in the reciprocal axes of the conventional cell.", "The remaining notes are on the crystal's structure and ground state.", "Without spin–orbit coupling, the gap in r²SCAN+rVV10 of a halide of Tl or Pb is typically about 10% too narrow.", "With spin–orbit coupling a gap in r²SCAN+rVV10 is usually too narrow, so it needn't be nearer the real one than the gap without."], "caution": "Some of these results are doubtful; see the notes after them.", "values": {"refractive_index_at_long_wavelengths": 1.94, "electronic_permittivity": 3.75, "refractive_index_at_589_nm": 2.01, "refractive_index_at_589_nm_by_polarisation": {"at 4° from a": 2.0, "nearly perpendicular to the ab plane": 2.01, "along b": 2.02}, "birefringence_at_long_wavelengths": 0.013, "birefringence_at_589_nm": 0.017, "abbe_number": 18, "onset_of_direct_absorption_at_1_per_μm_eV": 4.16, "onset_above_band_gap_eV": 0.32, "onset_of_direct_absorption_at_10_per_μm_eV": 4.7, "direct_absorption_at_589_nm_per_μm": 0, "efficiency_of_an_ideal_solar_cell_0.5_μm_thick_by_direct_absorption_percent": 0.0}, "structure": {"cell": {"a": 16.029, "b": 8.781, "c": 7.53, "beta": 108.56}, "sites": [["K", "4i", 0.2636, 0, 0.8378], ["Pb", "2a", 0, 0, 0], ["Pb", "4h", 0, 0.2603, 0.5], ["Br", "4i", 0.1145, 0, 0.4097], ["Br", "4i", 0.3818, 0, 0.557], ["Br", "8j", 0.115, 0.2363, 0.904]], "relaxed_in": "r²SCAN+rVV10", "starting_structure": "a calculated one from the Open Quantum Materials Database"}, "ground_state": {"method": "r²SCAN+rVV10", "program": "dft", "energy_above_hull_meV_per_atom": 51, "magnetic_order": "none"}, "notes_on_the_results": {"notes": ["Every transition is moved up by 0.48 eV, which makes the least direct gap 3.98 eV, as in HSE06. The band gap in HSE06 is 3.84 eV, and without phonons nothing is absorbed between the two.", "The transition across r²SCAN+rVV10's least direct gap, at the zone-boundary point k = (1, 0, 0), is weak: its Kane energy 2|p|²/m is 0.36 eV, as a mean over polarisations. The first transition at that point whose mean Kane energy is 1 eV or more lies 0.80 eV higher.", "Some polarisation reaches 1 per μm at 4.04 eV, and at 4.47 eV all of them do, a spread of 0.43 eV. The first polarisation lies at 9° from a and the last along b, 90° apart.", "Up to 11 eV, the mean ε₂, smoothed by 0.1 eV, has peaks of 9.2 at 5.8 eV and 3.1 at 10.0 eV.", "Spin–orbit coupling, which is left out, narrows the least direct gap by 0.51 eV, and may move the onsets by as much."]}, "run_times": {"this_property": ["HSE06 single point with band energies (13 atoms, 12 k-points, bands at 5 k-points): 12 s on 16 vCPUs (AMD EPYC).", "r²SCAN+rVV10 single point with independent-particle optics (13 atoms, 48 k-points, 24-point k-mesh for the optics, 143 bands, k·p interpolation between the k-points): 2.9 min on 4 vCPUs (Intel Xeon).", "r²SCAN+rVV10 single point with independent-particle optics (13 atoms, 48 k-points, 1 k-point for the optics, 34 empty bands): 90 s on 4 vCPUs (Intel Xeon).", "Together these used 21 vCPU-minutes."]}}